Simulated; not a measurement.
{"series": "In on Ga in GaN", "what_changes": "the dopant's concentration, and with it the shape of its ordered array", "about": "These values are gathered from the members' own records, and the series may have further members that aren't given here. A pair of members is compared in the methods that have both. The methods disagree on it if two put it in opposite orders, each by more than any stated margin, and it's otherwise too close to tell if one is within that margin. Signs are counted likewise. A percentage is null where the mean size is within the margin. Agreement between methods doesn't show that they're right.", "quantities": [{"quantity": "free electrons for each dopant, with holes negative", "methods_and_checks": ["Plane-wave PAW calculations in VASP 6.6.1 (our patched build) of ordered supercells with the undoped lattice, on r²SCAN's structures (with rVV10 in a layered host), with no spin–orbit coupling. Our own script unfolds their bands onto the host's."], "members": [{"member": "1.39% of the Ga sites (6.1×10²⁰ cm⁻³)", "r²SCAN": 0.0, "TASK": 0.0, "LAK": 0.0}, {"member": "2.78% of the Ga sites (1.2×10²¹ cm⁻³)", "HSE06": 0.0, "r²SCAN": 0.0, "TASK": 0.0, "LAK": 0.0}, {"member": "6.25% of the Ga sites (2.7×10²¹ cm⁻³)", "HSE06": 0.0, "r²SCAN": 0.0, "TASK": 0.0, "LAK": 0.0}], "agreement": {"margin": 0.15, "all methods": {"on_each_member's_sign": {"agree": 0, "disagree": 0, "too_close_to_tell": 3}, "on_each_pair's_order": {"agree": 0, "disagree": 0, "too_close_to_tell": 3}}, "TASK against r²SCAN": {"on_each_member's_sign": {"agree": 0, "disagree": 0, "too_close_to_tell": 3}, "on_each_pair's_order": {"agree": 0, "disagree": 0, "too_close_to_tell": 3}, "mean_difference": 0.0, "mean_absolute_difference_as_percent_of_the_mean_size": null, "mean_absolute_difference_in_changes_between_members_as_percent_of_their_mean_size": null}, "LAK against r²SCAN": {"on_each_member's_sign": {"agree": 0, "disagree": 0, "too_close_to_tell": 3}, "on_each_pair's_order": {"agree": 0, "disagree": 0, "too_close_to_tell": 3}, "mean_difference": 0.0, "mean_absolute_difference_as_percent_of_the_mean_size": null, "mean_absolute_difference_in_changes_between_members_as_percent_of_their_mean_size": null}, "HSE06 against r²SCAN": {"on_each_member's_sign": {"agree": 0, "disagree": 0, "too_close_to_tell": 2}, "on_each_pair's_order": {"agree": 0, "disagree": 0, "too_close_to_tell": 1}, "mean_difference": 0.0, "mean_absolute_difference_as_percent_of_the_mean_size": null, "mean_absolute_difference_in_changes_between_members_as_percent_of_their_mean_size": null}}}, {"quantity": "the gap between the cell's own filled and empty bands, at the undoped lattice, in eV", "methods_and_checks": ["Plane-wave PAW calculations in VASP 6.6.1 (our patched build) of ordered supercells with the undoped lattice, on r²SCAN's structures (with rVV10 in a layered host), with no spin–orbit coupling. Our own script unfolds their bands onto the host's. It's over the k-points that were run, and counts the dopant's own bands. It's negative where they overlap, and isn't given where the carriers are clearly free or a band is partly filled. "], "members": [{"member": "1.39% of the Ga sites (6.1×10²⁰ cm⁻³)", "r²SCAN": 2.302, "TASK": 2.954, "LAK": 2.674}, {"member": "2.78% of the Ga sites (1.2×10²¹ cm⁻³)", "HSE06": 3.144, "r²SCAN": 2.274, "TASK": 2.925, "LAK": 2.649}, {"member": "6.25% of the Ga sites (2.7×10²¹ cm⁻³)", "HSE06": 3.058, "r²SCAN": 2.188, "TASK": 2.83, "LAK": 2.559}], "agreement": {"margin": 0.01, "all methods": {"on_each_member's_sign": {"agree": 3, "disagree": 0}, "on_each_pair's_order": {"agree": 3, "disagree": 0}}, "TASK against r²SCAN": {"on_each_member's_sign": {"agree": 3, "disagree": 0}, "on_each_pair's_order": {"agree": 3, "disagree": 0}, "mean_difference": 0.648, "mean_absolute_difference_as_percent_of_the_mean_size": 28.8, "mean_absolute_difference_in_changes_between_members_as_percent_of_their_mean_size": 8.8}, "LAK against r²SCAN": {"on_each_member's_sign": {"agree": 3, "disagree": 0}, "on_each_pair's_order": {"agree": 3, "disagree": 0}, "mean_difference": 0.373, "mean_absolute_difference_as_percent_of_the_mean_size": 16.5, "mean_absolute_difference_in_changes_between_members_as_percent_of_their_mean_size": 3.5}, "HSE06 against r²SCAN": {"on_each_member's_sign": {"agree": 2, "disagree": 0}, "on_each_pair's_order": {"agree": 1, "disagree": 0}, "mean_difference": 0.87, "mean_absolute_difference_as_percent_of_the_mean_size": 39.0, "mean_absolute_difference_in_changes_between_members_as_percent_of_their_mean_size": 0.0}}}, {"quantity": "the change in the gap between the host's band edges, at the undoped lattice, in eV", "methods_and_checks": ["Plane-wave PAW calculations in VASP 6.6.1 (our patched build) of ordered supercells with the undoped lattice, on r²SCAN's structures (with rVV10 in a layered host), with no spin–orbit coupling. Our own script unfolds their bands onto the host's. None of these functionals has the carriers' dynamical screening, which narrows a real doped crystal's gap, and only the hybrid has part of their exchange. The gap's narrowing by carriers missed our check: for Si in β-Ga₂O₃ and Zn in GaAs, HSE06 gave only about 12% of that inferred from measurements, and the meta-GGAs about 5%. For 11 isovalent dopants in tetrahedral hosts and In₂O₃, HSE06's change of gap, with the lattice free, always had the measured sign, and a median error of 0.02 eV, or 18% (15 to 34% in the meta-GGAs). It missed our check on the differences between one host's dopants. The array's shape matters. For 147 dopants in two shapes of cell, scaled to one concentration, r²SCAN's change of gap differed by a median of 0.012 eV (28% of it), and for one in ten by over 0.04 eV, or more than its own size. The edges are the host's own, at Γ and at Γ, and each is the mean of any states that the dopant splits, at one k-point of the cell. Its own states, a split-off one or another valley may lie further into the gap."], "members": [{"member": "1.39% of the Ga sites (6.1×10²⁰ cm⁻³)", "r²SCAN": -0.022, "TASK": -0.027, "LAK": -0.023}, {"member": "2.78% of the Ga sites (1.2×10²¹ cm⁻³)", "HSE06": -0.054, "r²SCAN": -0.052, "TASK": -0.061, "LAK": -0.054}, {"member": "6.25% of the Ga sites (2.7×10²¹ cm⁻³)", "HSE06": -0.141, "r²SCAN": -0.138, "TASK": -0.156, "LAK": -0.143}], "agreement": {"margin": 0.01, "all methods": {"on_each_member's_sign": {"agree": 3, "disagree": 0}, "on_each_pair's_order": {"agree": 3, "disagree": 0}}, "TASK against r²SCAN": {"on_each_member's_sign": {"agree": 3, "disagree": 0}, "on_each_pair's_order": {"agree": 3, "disagree": 0}, "mean_difference": -0.0107, "mean_absolute_difference_as_percent_of_the_mean_size": 15.1, "mean_absolute_difference_in_changes_between_members_as_percent_of_their_mean_size": 11.2}, "LAK against r²SCAN": {"on_each_member's_sign": {"agree": 3, "disagree": 0}, "on_each_pair's_order": {"agree": 3, "disagree": 0}, "mean_difference": -0.00267, "mean_absolute_difference_as_percent_of_the_mean_size": 3.8, "mean_absolute_difference_in_changes_between_members_as_percent_of_their_mean_size": 3.4}, "HSE06 against r²SCAN": {"on_each_member's_sign": {"agree": 2, "disagree": 0}, "on_each_pair's_order": {"agree": 1, "disagree": 0}, "mean_difference": -0.0025, "mean_absolute_difference_as_percent_of_the_mean_size": 2.6, "mean_absolute_difference_in_changes_between_members_as_percent_of_their_mean_size": 1.2}}}, {"quantity": "the change in the gap once the lattice is free, in eV", "methods_and_checks": ["Plane-wave PAW calculations in VASP 6.6.1 (our patched build) of ordered supercells with the undoped lattice, on r²SCAN's structures (with rVV10 in a layered host), with no spin–orbit coupling. Our own script unfolds their bands onto the host's. None of these functionals has the carriers' dynamical screening, which narrows a real doped crystal's gap, and only the hybrid has part of their exchange. The gap's narrowing by carriers missed our check: for Si in β-Ga₂O₃ and Zn in GaAs, HSE06 gave only about 12% of that inferred from measurements, and the meta-GGAs about 5%. For 11 isovalent dopants in tetrahedral hosts and In₂O₃, HSE06's change of gap, with the lattice free, always had the measured sign, and a median error of 0.02 eV, or 18% (15 to 34% in the meta-GGAs). It missed our check on the differences between one host's dopants. The array's shape matters. For 147 dopants in two shapes of cell, scaled to one concentration, r²SCAN's change of gap differed by a median of 0.012 eV (28% of it), and for one in ten by over 0.04 eV, or more than its own size. The edges are the host's own, at Γ and at Γ, and each is the mean of any states that the dopant splits, at one k-point of the cell. Its own states, a split-off one or another valley may lie further into the gap. To that is added the undoped host's change of gap, in r²SCAN, under the strain that would free the doped cell."], "members": [{"member": "1.39% of the Ga sites (6.1×10²⁰ cm⁻³)", "r²SCAN": -0.052, "TASK": -0.057, "LAK": -0.053}, {"member": "2.78% of the Ga sites (1.2×10²¹ cm⁻³)", "HSE06": -0.115, "r²SCAN": -0.113, "TASK": -0.122, "LAK": -0.115}, {"member": "6.25% of the Ga sites (2.7×10²¹ cm⁻³)", "HSE06": -0.284, "r²SCAN": -0.281, "TASK": -0.299, "LAK": -0.286}], "agreement": {"margin": 0.01, "all methods": {"on_each_member's_sign": {"agree": 3, "disagree": 0}, "on_each_pair's_order": {"agree": 3, "disagree": 0}}, "TASK against r²SCAN": {"on_each_member's_sign": {"agree": 3, "disagree": 0}, "on_each_pair's_order": {"agree": 3, "disagree": 0}, "mean_difference": -0.0107, "mean_absolute_difference_as_percent_of_the_mean_size": 7.2, "mean_absolute_difference_in_changes_between_members_as_percent_of_their_mean_size": 5.7}, "LAK against r²SCAN": {"on_each_member's_sign": {"agree": 3, "disagree": 0}, "on_each_pair's_order": {"agree": 3, "disagree": 0}, "mean_difference": -0.00267, "mean_absolute_difference_as_percent_of_the_mean_size": 1.8, "mean_absolute_difference_in_changes_between_members_as_percent_of_their_mean_size": 1.7}, "HSE06 against r²SCAN": {"on_each_member's_sign": {"agree": 2, "disagree": 0}, "on_each_pair's_order": {"agree": 1, "disagree": 0}, "mean_difference": -0.0025, "mean_absolute_difference_as_percent_of_the_mean_size": 1.3, "mean_absolute_difference_in_changes_between_members_as_percent_of_their_mean_size": 0.6}}}, {"quantity": "the lattice's mean linear strain over the dopants' density, in Å³", "methods_and_checks": ["r²SCAN in VASP 6.6.1 (our patched build): the stress of an ordered supercell, relaxed at the undoped lattice, over the host's stiffness. Against measured lattices, for 17 dopants in Si, Ge, diamond, GaAs, GaSb and two oxides, the median error in the strain over the dopants' density was 0.25 Å³, or 9%, with every sign right, which passed our check. In those oxides, Nb's in SrTiO₃ was 1% too large, and Sn's in In₂O₃ 37% too small. It has no layered host."], "members": [{"member": "1.39% of the Ga sites (6.1×10²⁰ cm⁻³)", "r²SCAN": 2.42}, {"member": "2.78% of the Ga sites (1.2×10²¹ cm⁻³)", "r²SCAN": 2.44}, {"member": "6.25% of the Ga sites (2.7×10²¹ cm⁻³)", "r²SCAN": 2.52}]}]}